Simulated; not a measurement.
{"series": "XPS lines: The electrode's outermost Ti site at interface 1, in a stack of amorphous HfO₂ between TiN(001) electrodes, by what takes it", "what_changes": "what takes it. The atom with the hole differs too, as each member says", "about": "These values are gathered from the members' own records, and the series may have further members that aren't given here. A pair of members is compared in the methods that have both. The methods disagree on it if two put it in opposite orders, each by more than any stated margin, and it's otherwise too close to tell if one is within that margin. Signs are counted likewise. A percentage is null where the mean size is within the margin. Agreement between methods doesn't show that they're right.", "quantities": [{"quantity": "the change that the defect makes in an atom's N 1s binding energy, in eV", "methods_and_checks": ["XPS binding energies by ΔSCF in VASP 6.6.1, with plane waves to 420 eV and PAW potentials, in the meta-GGA r²SCAN, the meta-GGA LAK and the GGA PBEsol, each self-consistent. A binding energy is the total energy with one core electron taken from one atom, less the ground state's, with the atoms held. The valence electrons relax about the hole. The hole is spherical and has no spin, and the other core electrons are frozen, so there are no multiplets, spin–orbit splittings, satellites or widths. The structures were relaxed beforehand in our DFT code's r²SCAN. The runs have the one k-point (¼, ¼, 0), 0.2 eV of Gaussian smearing and no spin. The electron goes to the Fermi level, so the cell stays neutral. The hole's periodic images are removed by this study's own model of a Gaussian charge between grounded plates, with the oxide's calculated optical permittivity. The metal's electrons screen the hole, partly on its own atom, whose gain is counted in the bands within about 1 eV of the Fermi level. Holes are made only in the metal and within about 5.5 Å of it, since in so small a cell a further one and its images can pull the oxide's conduction band down to the Fermi level. The defect has the lowest form that a search found near its site, from starts that were built by rule or proposed by learned potentials. It's named as it was built, and its bonds show what it became. Only a few of the added and near atoms have a hole. Most near ones were picked for a bond to an added atom or for the largest change of their potential in our DFT code, so they aren't typical. The Fermi level sets its charge. Its own images are removed by that model too, with the static permittivity and a charge that is fitted to the far atoms' levels. Each binding energy is calculated as a difference from the same line in a gas, and put on an absolute scale by the measured N 1s at 405.56 eV in NH₃ (as given in Huang, J. Chem. Theory Comput., 20, 7990, 2024). A shift uses no measured value. Against measurements, this study's HSE06 values (r²SCAN's at metals) were off on average by 0.32 eV (28.4%) in 55 shifts of atoms at interfaces or defects (with the right sign in 50 of the 51 of 0.3 eV or more), 0.33 eV (12.1%) in 16 shifts between layers (with the right sign in 16 of the 16 of 0.3 eV or more) and 0.42 eV (42% of a typical shift of 1 eV) in 38 lines counted from another element's or from a metal's Fermi level. Our marks are 25% with nine right signs in ten for each of the first two groups, and 0.5 eV for the third. By those, the first misses. Without GeO₂'s values, whose miss led us to change Ge's PAW file, the first group was 0.29 eV (26.6%) off, and the first misses. 49 more measured values have no calculated one. A measured peak's assignment to a bonding is itself often inferred, and some were measured on another shell, as Ga's and Ge's 3d. As a test of the frozen core, HSE06's shifts between gas molecules were set against all-electron ΔSCF in PySCF: N 1s was, on average over 5 shifts, 0.07 eV (2%) off. Each value is one atom's, in one small model, and atoms of one bonding differ by a few tenths of an eV in a glass. The core is frozen but for the hole."], "members": [{"member": "Al in place of Ti (built at Ti126), 0.3 Å outside the electrode's outer plane at interface 1: N122, bonded to the added Al, with bonds to four Ti and one Al", "r²SCAN": -0.22, "LAK": -0.21, "PBEsol": -0.23}, {"member": "a vacancy of Ti (built at Ti126), in the electrode's outer plane at interface 1: N106, 2.2 Å from the defect's centre, with bonds to four Ti", "r²SCAN": -0.68, "LAK": -0.69, "PBEsol": -0.68}, {"member": "a vacancy of Ti (built at Ti126), in the electrode's outer plane at interface 1: N114, 2.2 Å from the defect's centre, with bonds to four Ti and one Hf", "r²SCAN": -0.74, "LAK": -0.74, "PBEsol": -0.72}], "agreement": {"margin": 0.1, "all methods": {"on_each_member's_sign": {"agree": 3, "disagree": 0}, "on_each_pair's_order": {"agree": 2, "disagree": 0, "too_close_to_tell": 1}}, "LAK against r²SCAN": {"on_each_member's_sign": {"agree": 3, "disagree": 0}, "on_each_pair's_order": {"agree": 2, "disagree": 0, "too_close_to_tell": 1}, "mean_difference": 0.0, "mean_absolute_difference_as_percent_of_the_mean_size": 1.2, "mean_absolute_difference_in_changes_between_members_as_percent_of_their_mean_size": 3.8}, "PBEsol against r²SCAN": {"on_each_member's_sign": {"agree": 3, "disagree": 0}, "on_each_pair's_order": {"agree": 2, "disagree": 0, "too_close_to_tell": 1}, "mean_difference": 0.00333, "mean_absolute_difference_as_percent_of_the_mean_size": 1.8, "mean_absolute_difference_in_changes_between_members_as_percent_of_their_mean_size": 5.8}}}, {"quantity": "the change that the defect makes in an atom's O 1s binding energy, in eV", "methods_and_checks": ["XPS binding energies by ΔSCF in VASP 6.6.1, with plane waves to 420 eV and PAW potentials, in the meta-GGA r²SCAN, the meta-GGA LAK and the GGA PBEsol, each self-consistent. A binding energy is the total energy with one core electron taken from one atom, less the ground state's, with the atoms held. The valence electrons relax about the hole. The hole is spherical and has no spin, and the other core electrons are frozen, so there are no multiplets, spin–orbit splittings, satellites or widths. The structures were relaxed beforehand in our DFT code's r²SCAN. The runs have the one k-point (¼, ¼, 0), 0.2 eV of Gaussian smearing and no spin. The electron goes to the Fermi level, so the cell stays neutral. The hole's periodic images are removed by this study's own model of a Gaussian charge between grounded plates, with the oxide's calculated optical permittivity. The metal's electrons screen the hole, partly on its own atom, whose gain is counted in the bands within about 1 eV of the Fermi level. Holes are made only in the metal and within about 5.5 Å of it, since in so small a cell a further one and its images can pull the oxide's conduction band down to the Fermi level. The defect has the lowest form that a search found near its site, from starts that were built by rule or proposed by learned potentials. It's named as it was built, and its bonds show what it became. Only a few of the added and near atoms have a hole. Most near ones were picked for a bond to an added atom or for the largest change of their potential in our DFT code, so they aren't typical. The Fermi level sets its charge. Its own images are removed by that model too, with the static permittivity and a charge that is fitted to the far atoms' levels. Each binding energy is calculated as a difference from the same line in a gas, and put on an absolute scale by the measured O 1s at 539.9 eV in H₂O (as given in Huang, J. Chem. Theory Comput., 20, 7990, 2024). A shift uses no measured value. Against measurements, this study's HSE06 values (r²SCAN's at metals) were off on average by 0.32 eV (28.4%) in 55 shifts of atoms at interfaces or defects (with the right sign in 50 of the 51 of 0.3 eV or more), 0.33 eV (12.1%) in 16 shifts between layers (with the right sign in 16 of the 16 of 0.3 eV or more) and 0.42 eV (42% of a typical shift of 1 eV) in 38 lines counted from another element's or from a metal's Fermi level. Our marks are 25% with nine right signs in ten for each of the first two groups, and 0.5 eV for the third. By those, the first misses. Without GeO₂'s values, whose miss led us to change Ge's PAW file, the first group was 0.29 eV (26.6%) off, and the first misses. 49 more measured values have no calculated one. A measured peak's assignment to a bonding is itself often inferred, and some were measured on another shell, as Ga's and Ge's 3d. Of the shifts in the first two groups, O's 12 were 0.50 eV (32.1%) off. As a test of the frozen core, HSE06's shifts between gas molecules were set against all-electron ΔSCF in PySCF: O 1s was, on average over 15 shifts, 0.02 eV (1%) off. Each value is one atom's, in one small model, and atoms of one bonding differ by a few tenths of an eV in a glass. The core is frozen but for the hole."], "members": [{"member": "Al in place of Ti (built at Ti126), 0.3 Å outside the electrode's outer plane at interface 1: O184, bonded to the added Al, with bonds to two Hf and one Al", "r²SCAN": 0.41, "LAK": 0.41, "PBEsol": 0.39}, {"member": "a vacancy of Ti (built at Ti126), in the electrode's outer plane at interface 1: O184, 2.3 Å from the defect's centre, with bonds to two Hf", "r²SCAN": -0.65, "LAK": -0.64, "PBEsol": -0.63}], "agreement": {"margin": 0.1, "all methods": {"on_each_member's_sign": {"agree": 2, "disagree": 0}, "on_each_pair's_order": {"agree": 1, "disagree": 0}}, "LAK against r²SCAN": {"on_each_member's_sign": {"agree": 2, "disagree": 0}, "on_each_pair's_order": {"agree": 1, "disagree": 0}, "mean_difference": 0.005, "mean_absolute_difference_as_percent_of_the_mean_size": 0.9, "mean_absolute_difference_in_changes_between_members_as_percent_of_their_mean_size": 0.9}, "PBEsol against r²SCAN": {"on_each_member's_sign": {"agree": 2, "disagree": 0}, "on_each_pair's_order": {"agree": 1, "disagree": 0}, "mean_difference": 0.0, "mean_absolute_difference_as_percent_of_the_mean_size": 3.8, "mean_absolute_difference_in_changes_between_members_as_percent_of_their_mean_size": 3.8}}}]}